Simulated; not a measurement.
{"title": "Cl₂ splitting its Cl–Cl bond, from starts over GaCl and P, on bare GaP(110) (after 1 Cl₂)", "sort": "a cation's further halogenation", "process": "chemical etching, by neutral molecules or atoms in a vacuum, with no ions, light or solvent", "equation": "*GaCl + Cl₂(g) → *GaCl–Cl + Cl (on 1 P), where Cl63 is shared with Ga50", "notation": "A star marks an atom that is bound to the rest of the solid, a dot a dangling bond, and (g) one molecule or atom in the gas. A cation is written with every halogen that touches it, shared ones included, and without its other anions, so that isn't its valence.", "surface": "bare GaP(110). The surface had already been through *Ga + *P + Cl₂(g) → *Ga–Cl + *P–Cl. Each earlier step gave the lowest such product that a search found, whatever its barrier.", "molecules": ["Cl₂, chlorine"], "series": [{"series": "A molecule parts over two of the surface's atoms (the etchant: Cl₂; the proton's relay: none; the earlier steps: 1 × Cl₂ on one cation; the atoms to which its halves are drawn: a cation and P)", "what_changes": "the surface and its site", "here": "bare GaP(110); Ga and P"}, {"series": "A molecule parts over two of the surface's atoms (the etchant: Cl₂; the proton's relay: none; the surface: bare GaP(110); the atoms to which its halves are drawn: Ga and P; the earlier steps' gas: Cl₂)", "what_changes": "the number of earlier steps on that atom", "here": "1"}, {"series": "A molecule parts over two of the surface's atoms (the etchant: X₂; the proton's relay: none; the surface: bare GaP(110); the earlier steps: 1 × X₂ on one Ga; the atoms to which its halves are drawn: Ga and P)", "what_changes": "the halogen X", "here": "Cl"}], "method": {"slab": "The slab was cut from the bulk crystal, with 5 atomic layers and a bare, relaxed back. The lowest 2 are held. For this record DFT relaxed all but the 24 held atoms of the slab's 62 (Ga₃₀P₃₀Cl₂), in a periodic cell of 11.53 by 10.87 Å at 90° (1.25 nm²) that is 25 Å high. The cell's sides and the held atoms' places were set beforehand, with our DFT code, another plane-wave PAW code.", "dft": "Plane-wave PAW DFT in VASP 6.6.1, with a cutoff of 500 eV, a 2×2 mesh of k-points shifted from Γ by 0.5 and 0.5 of a step, Gaussian smearing of 0.01 eV and a dipole correction. Each gas is one molecule in a box, at the same cutoff. The PAW datasets are VASP's Cl_h, Ga_d and P_h, whose projectors are applied in real space on slabs. Structures were converged on r²SCAN+rVV10's own forces, to 0.03 eV/Å unless a doubt says otherwise, by our optimiser, in which a learned potential only chooses the next point. Each energy is then a single point from a fresh start, with its total moment held at a whole number. Where a closed shell on a slab had orbitals that polarise easily, or a narrow gap, a start with opposed moments was tried too, and a triplet if that won, if the gap was narrow or, in r²SCAN+rVV10, if one atom had filled and empty levels close together. A molecule with a small gap was tried at other total moments. Other methods began from r²SCAN+rVV10's moments, and on a slab kept an open shell's total. The lowest state is given, and that search can miss a lower one. The values in HSE06-D3(BJ), rev-vdW-DF2 and RPBE are such single points on r²SCAN+rVV10's structures, and not those methods' own minima or saddles. RPBE has no dispersion term, so can put a state that dispersion binds, as it does a large adsorbed molecule, far too high. Short launches in RPBE start each run, seed its spins, and print the charges of r²SCAN+rVV10's orbitals, which they then hold still. Their energies and forces, of which VASP can warn, aren't used. HSE06's exact exchange is on VASP's coarser grid (PRECFOCK = Fast), which by an estimate puts about 1% of such cases off by 0.02 to 0.05 eV, or over 10% of a small value.", "search": "Paths were searched with the potential PET-MAD (PET-MAD-S 1.6, learned from r²SCAN without spin), with D3(BJ) added. From 4 choices of reacting atoms it relaxed 112 poses with the bonds half made, tried to climb from 17 of them to saddles, and drove the bonds from 10 other starts, and found 6 paths, repeats included. The choices were of these sorts: over two bonded atoms; over two atoms that aren't bonded. One of the lowest paths was then tried in DFT. Each saddle has a negative curvature in DFT, and was followed down on both sides. A lower path, or another reaction altogether, may exist. Any barrier between the gas and the path's start wasn't searched for in DFT. Beside those counts, a second search from 39 new starts, with another learned potential, offered DFT no further path.", "zero_point_terms": "They are harmonic, from the vibrations of 9 atoms at and around the reacting bonds, with all the others held. DFT's are from central differences of 0.03 Å, which soften the turning of an X–H, so that a free H₂'s or HF's reads up to about 200i cm⁻¹. "}, "known_errors": ["This sort of step hasn't been checked against measurements. Where 17 saddles from the same search were set against experiments, mostly for small molecules on silicon and metals, r²SCAN+rVV10's energy from the gas was off by 0.38 eV on average (70% of their mean size), and too low in 16. These checks, and any counts of repeated searches, are from calculations in our DFT code, another code. The quickest 26 of 28 steps that were searched afresh in both codes had the same sort of outcome, though in one a search found only a part of the path. Their r²SCAN+rVV10 barriers and other energies differed by a mean 0.018 eV (under 2%), and by at most 0.05 eV but for two reaction energies (0.13 and 0.28 eV), whose searches probably found different products. The other 2 weren't compared.", "In a random 44 steps with a whole barrier, a harder search from another seed moved that by a mean 0.04 eV (3%), and lowered no highest saddle by over 0.05 eV, but in two it found only a barrier 0.3 or 0.5 eV (5 or 48%) higher. Of eight with a partial or stray path, it lowered one by 1.05 eV (75% of those barriers' mean). Of 11 with no barrier, it gave a saddle in one. ", "Energies are electronic ones, extrapolated to no smearing, with no zero-point, thermal or entropy terms and no spin–orbit coupling. They hold for this slab and coverage, and the slab's size wasn't varied for this case.", "A surface that earlier steps prepared may not be in its lowest form. "], "doubts": ["In this step both of the molecule's halves form new bonds. A step in which one atom is taken and the rest escapes as a radical wasn't searched, and may be easier.", "Some of these results are doubtful; see the notes after them."], "reacting_bonds": {"mechanism_searched": "The molecule's Cl goes to Ga. Its other Cl is drawn towards P, but may end elsewhere.", "site_and_mechanism": "over two bonded atoms", "bonds_to_form": ["Ga49–Cl63"], "bonds_to_break": ["Cl63–Cl64"], "pairs_that_the_search_drew_together": ["P59–Cl64"], "bonds_free_to_break_or_stay": ["Ga49–P59"]}, "outcome": "One saddle was found on the path. On its path the gas has already split at other atoms by the path's start, at -3.00 eV in r²SCAN+rVV10, and the way on to the named cation is uphill.", "values": [{"quantity": "barrier, for a later part of the step", "definition": "The energy of the saddle less that of the path's start.", "eV": {"r²SCAN+rVV10": 0.96, "HSE06-D3(BJ)": 1.07, "rev-vdW-DF2": 0.8, "RPBE": 0.94}, "agreement": "The slab's 3 methods with dispersion span 0.27 eV, or 28% of r²SCAN+rVV10's value.", "zero_point_term_to_add_eV": {"r²SCAN+rVV10": -0.02}}, {"quantity": "saddle's energy from the gas, for a later part of the step", "definition": "The energy of the saddle less that of the reactants apart. It's negative where the saddle lies below the gas's level.", "eV": {"r²SCAN+rVV10": -2.04, "HSE06-D3(BJ)": -1.95, "rev-vdW-DF2": -1.92, "RPBE": -1.09}, "agreement": "The slab's 3 methods with dispersion agree on the sign, and span 0.12 eV, or 6% of r²SCAN+rVV10's value. RPBE, without dispersion, has the same sign as r²SCAN+rVV10.", "zero_point_term_to_add_eV": {"r²SCAN+rVV10": 0.02}}, {"quantity": "reverse barrier, for a part of the step", "definition": "The energy of the saddle less that of the path's end.", "eV": {"r²SCAN+rVV10": 0.13, "HSE06-D3(BJ)": 0.07, "rev-vdW-DF2": 0.12, "RPBE": 0.15}, "agreement": "The slab's 3 methods with dispersion span 0.06 eV, or 46% of r²SCAN+rVV10's value.", "zero_point_term_to_add_eV": {"r²SCAN+rVV10": -0.01}}, {"quantity": "adsorption energy", "definition": "The energy of the adsorbed complex less that of the reactants apart. It's negative where the gas binds, before it reacts. Only places near the reacting sites were searched.", "eV": {"r²SCAN+rVV10": -0.6, "HSE06-D3(BJ)": -0.52, "rev-vdW-DF2": -0.6, "RPBE": -0.02}, "agreement": "The slab's 3 methods with dispersion agree on the sign, and span 0.08 eV, or 13% of r²SCAN+rVV10's value.", "zero_point_term_to_add_eV": {"r²SCAN+rVV10": 0.02}}, {"quantity": "reaction energy", "definition": "The energy of the path's end less that of the reactants apart. It's negative where the step releases energy. The product is the minimum in which this path ends, and may not be the lowest.", "eV": {"r²SCAN+rVV10": -2.17, "HSE06-D3(BJ)": -2.02, "rev-vdW-DF2": -2.03, "RPBE": -1.24}, "agreement": "The slab's 3 methods with dispersion agree on the sign, and span 0.15 eV, or 7% of r²SCAN+rVV10's value. RPBE, without dispersion, has the same sign as r²SCAN+rVV10.", "zero_point_term_to_add_eV": {"r²SCAN+rVV10": 0.03}}], "notes": ["A separate search over sites and conformers found no product of this equation alone that lies more than 0.05 eV below this path's.", "In the potential, 1 of the 6 paths that were found reached the product with no saddle.", "No rate is given, since the barrier or the vibrations that were calculated don't support one."], "states": {"about": "All of these are r²SCAN+rVV10's, unless a key names another method. An atom's number is its place in the cell, and a bonded neighbour is any atom within about 1.3 times the sum of the covalent radii, which at a saddle can be a mere contact. Energies count from the surface before the step, with any arriving gas far away. An imaginary wavenumber is from DFT's curvature along a direction that the optimiser's model gave, so its size is roughly a lower limit. A slab's gap and edges are those of the whole thin slab at its k-points, surface states and underside included, so they aren't the material's own. Those points omit Γ, so they can overstate even the slab's gap, and serve only to compare states. Where a molecule has no bound empty level, its LUMO is a state of its box. The dipole is the whole cell's, and is positive where its positive end is on top. Bader's charges are from VASP's smooth valence density, in basins that critic2 found, and in tests lay up to 0.23 e from those of our DFT code (about 6% of Si's, and 10% of H's). ", "in_order": [{"state": "the surface before the step", "is": "a minimum", "lengths_Å": {"Ga49–P59": 2.33}, "bonded_neighbours_Å": {"Ga49": "Cl61 2.18, P59 2.33, P43 2.37, P55 2.44", "P59": "Ga53 2.29, Ga49 2.33, Ga38 2.35"}, "bader_charges_e": {"Ga49": 1.06, "P59": -0.74}, "gap_eV": {"r²SCAN+rVV10": 1.83, "HSE06-D3(BJ)": 2.27}, "band_edges_from_the_vacuum_eV": {"r²SCAN+rVV10": {"highest_filled": -6.19, "lowest_empty": -4.35}, "HSE06-D3(BJ)": {"highest_filled": -6.45, "lowest_empty": -4.17}}, "dipole_e_Å": -0.24}, {"state": "the arriving gas", "is": "a molecule of Cl₂", "lengths_Å": {"Cl63–Cl64": 1.99}, "bonded_neighbours_Å": {"Cl63": "Cl64 1.99", "Cl64": "Cl63 1.99"}, "bader_charges_e": {"Cl63": 0.0, "Cl64": 0.0}, "homo_lumo_gap_eV": {"r²SCAN+rVV10": 3.5, "HSE06-D3(BJ)": 4.8}}, {"state": "the adsorbed complex", "is": "a minimum off the path, the lowest that was found with the gas whole, which may lie at another site", "energy_eV": -0.6, "lengths_Å": {"Cl63–Cl64": 2.1, "Cl63–Ga51": 2.44, "Cl63–P57": 2.91}, "bonded_neighbours_Å": {"Ga51": "P45 2.31, P57 2.32, P55 2.35, Cl63 2.44", "P57": "Ga51 2.32, Ga53 2.33, Ga42 2.41", "Cl63": "Cl64 2.10, Ga51 2.44", "Cl64": "Cl63 2.10"}, "bader_charges_e": {"Ga51": 0.9, "P57": -0.7, "Cl63": -0.11, "Cl64": -0.07, "sum over the atoms from the gas": -0.18}, "gap_eV": {"r²SCAN+rVV10": 1.08, "HSE06-D3(BJ)": 1.64}, "dipole_e_Å": -0.25, "other_bonds_since_the_reactants": "Ga51–Cl63 formed"}, {"state": "the path's start", "is": "a minimum", "energy_eV": -3.0, "lengths_Å": {"Ga49–Cl63": 5.17, "Cl63–Cl64": 3.31, "P59–Cl64": 2.04, "Ga49–P59": 2.39}, "bonded_neighbours_Å": {"Ga49": "Cl61 2.15, P43 2.35, P55 2.39, P59 2.39", "P59": "Cl64 2.04, Ga53 2.34, Ga38 2.39, Ga49 2.39", "Cl63": "Ga50 2.19", "Cl64": "P59 2.04"}, "bader_charges_e": {"Ga49": 1.1, "P59": -0.02, "Cl63": -0.61, "Cl64": -0.55, "sum over the atoms from the gas": -1.16}, "gap_eV": {"r²SCAN+rVV10": 1.75, "HSE06-D3(BJ)": 2.19}, "dipole_e_Å": -0.46, "other_bonds_since_the_reactants": "Ga50–Cl63 formed"}, {"state": "the saddle", "is": "a saddle", "energy_eV": -2.04, "lengths_Å": {"Ga49–Cl63": 2.81, "Cl63–Cl64": 3.18, "P59–Cl64": 2.06, "Ga49–P59": 2.35}, "angles_deg": {"Cl64–Cl63–Ga49": 71, "P59–Ga49–Cl63": 85}, "bonded_neighbours_Å": {"Ga49": "Cl61 2.13, Cl63 2.81, P55 2.35, P59 2.35", "P59": "Cl64 2.06, Ga49 2.35, Ga53 2.37, Ga38 2.40", "Cl63": "Ga50 2.33, Ga49 2.81", "Cl64": "P59 2.06"}, "bader_charges_e": {"Ga49": 1.18, "P59": -0.03, "Cl63": -0.62, "Cl64": -0.55, "sum over the atoms from the gas": -1.17}, "gap_eV": {"r²SCAN+rVV10": 1.76, "HSE06-D3(BJ)": 2.23}, "dipole_e_Å": -0.23, "other_bonds_since_the_reactants": "Ga50–Cl63 formed, and P43–Ga49 parted"}, {"state": "the path's end", "is": "a minimum", "energy_eV": -2.17, "lengths_Å": {"Ga49–Cl63": 2.34, "Cl63–Cl64": 3.24, "P59–Cl64": 2.08, "Ga49–P59": 2.38}, "bonded_neighbours_Å": {"Ga49": "Cl61 2.13, Cl63 2.34, P59 2.38, P55 2.38", "P59": "Cl64 2.08, Ga49 2.38, Ga53 2.40, Ga38 2.41", "Cl63": "Ga49 2.34, Ga50 2.49", "Cl64": "P59 2.08"}, "bader_charges_e": {"Ga49": 1.26, "P59": -0.06, "Cl63": -0.59, "Cl64": -0.56, "sum over the atoms from the gas": -1.14}, "gap_eV": {"r²SCAN+rVV10": 1.78, "HSE06-D3(BJ)": 2.24}, "dipole_e_Å": -0.2, "other_bonds_since_the_reactants": "Ga50–Cl63 formed, and P43–Ga49 parted"}]}, "structures": {"about": "Positions in Å of the reacting groups and the atoms that hold them, with the vacuum along +z. The minima and saddles are r²SCAN+rVV10's. The slab is periodic in its plane, so two bonded atoms may be printed a cell apart.", "the path's start": "Ga38 1.97 2.79 11.93; P43 3.84 -1.37 11.98; Ga49 3.84 -0.09 13.95; Ga50 3.84 5.73 13.98; Ga53 -0.18 0.21 13.42; P55 5.81 1.27 13.77; P59 1.88 1.27 13.77; Cl61 3.85 -1.03 15.87; Cl63 3.84 4.69 15.91; Cl64 1.54 2.35 15.47", "the saddle": "Ga38 1.92 2.80 11.83; P43 3.84 -1.15 12.25; Ga49 3.84 1.08 14.71; Ga50 3.84 5.52 13.82; Ga53 -0.18 0.16 13.41; P55 5.98 1.53 13.86; P59 1.70 1.53 13.86; Cl61 3.84 0.11 16.61; Cl63 3.85 3.80 15.40; Cl64 0.84 2.80 15.23", "the path's end": "Ga38 1.93 2.78 11.85; P43 3.85 -1.16 12.22; Ga49 3.84 1.63 15.05; Ga50 3.85 5.61 13.73; Ga53 -0.15 0.19 13.45; P55 5.95 1.58 13.93; P59 1.74 1.58 13.94; Cl61 3.84 0.58 16.91; Cl63 3.85 3.91 15.56; Cl64 0.78 2.94 15.18"}, "notes_on_the_results": {"doubts": ["At the path's start Cl63–Cl64 parted already. No saddle was located for that, and one may lie higher.", "One of the potential's lowest adsorbed complexes reacted as DFT relaxed it, by this step or another, so there may be a way with no barrier."]}, "run_times": ["search for the lowest product with the learned potential PET-MAD and D3(BJ), 2 runs (62 to 64 atoms): 136 to 155 s each on 16 vCPUs (AMD EPYC).", "r²SCAN+rVV10 relaxation in VASP, with the learned potential PET-MAD choosing the steps (60 atoms): 1,284 s on 16 vCPUs (AMD EPYC).", "r²SCAN+rVV10 single point in VASP, after a rough start in RPBE, 11 runs (60 to 64 atoms): 336 to 839 s each on 32 vCPUs (AMD EPYC).", "r²SCAN+rVV10 relaxation of a molecule in VASP, with the learned potential PET-MAD choosing the steps (2 atoms): 92 s on 8 vCPUs (AMD EPYC).", "r²SCAN+rVV10 single point of a molecule in VASP, after a rough start in RPBE (2 atoms): 130 s on 8 vCPUs (AMD EPYC).", "r²SCAN+rVV10 relaxation in VASP, with the learned potential PET-MAD choosing the steps, 7 runs (62 to 64 atoms): 655 to 2,528 s each on 32 vCPUs (AMD EPYC).", "relaxations with the learned potential PET-MAD and D3(BJ) (62 atoms): 65 s on 8 vCPUs (AMD EPYC).", "search for the step's paths with the learned potential PET-MAD and D3(BJ) (64 atoms): 1,356 s on 16 vCPUs (Intel Xeon).", "starts for a second search with the learned potential PET-MAD and D3(BJ) (64 atoms): 162 s on 8 vCPUs (AMD EPYC).", "searches for saddles and their ends with a learned potential, and not DFT (64 atoms): 111 s on one shared H100.", "r²SCAN+rVV10 search for saddles and their ends in VASP, with the learned potential PET-MAD choosing the steps, 3 runs (64 atoms): 4,702 to 12,263 s each on 32 vCPUs (AMD EPYC).", "rev-vdW-DF2 single point of a molecule in VASP, after a rough start in RPBE (2 atoms): 137 s on 8 vCPUs (AMD EPYC).", "RPBE single point of a molecule in VASP, after a rough start in RPBE (2 atoms): 50 s on 8 vCPUs (AMD EPYC).", "HSE06-D3(BJ) single point of a molecule in VASP, after a rough start in RPBE (2 atoms): 31 s on 8 vCPUs (AMD EPYC).", "rev-vdW-DF2 single point in VASP, after a rough start in RPBE, 5 runs (62 to 64 atoms): 193 to 775 s each on 32 vCPUs (AMD EPYC, Intel Xeon).", "RPBE single point in VASP, after a rough start in RPBE, 5 runs (62 to 64 atoms): 189 to 544 s each on 32 vCPUs (AMD EPYC, Intel Xeon).", "HSE06-D3(BJ) single point in VASP, after a rough start in RPBE, 5 runs (62 to 64 atoms): 1,439 to 2,058 s each on 32 vCPUs (AMD EPYC, Intel Xeon).", "r²SCAN+rVV10 force constants by finite differences in VASP, 5 runs (62 to 64 atoms): 5,592 to 9,773 s each on 32 vCPUs (AMD EPYC, Intel Xeon).", "r²SCAN+rVV10 force constants by finite differences in VASP (2 atoms): 271 s on 8 vCPUs (AMD EPYC)."]}